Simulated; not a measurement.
{"formula": "C6H4N8O3", "space_group": "C2/c", "property": "orbital make-up of the electronic states", "method": {"name": "r²SCAN+rVV10, with Löwdin's projections of the states", "program": "our DFT code", "known_error": "In our tests on 61 crystals, our DFT code and VASP agreed within 0.05 eV on a centre and 1 point on a share nine times in ten, but another choice of orbitals often changes a share by 10 to 60% of itself, and typically moves a centre by 0.1 eV, or by 0.3 for an early metal's d and 0.7 for a metal's p."}, "notes": ["Our DFT code projects the states on free atoms' orbitals, made orthogonal by Löwdin's method, and our own script averages over energy, so counts and shares are approximate.", "A shell's centre is the mean energy of the middle 80% of its filled states, over all its element's atoms, and its marks are the means around their 10% and 90% points. Its count includes its share of the bonds, so a formally empty shell has one too.", "Energies are from the valence-band top, and states are counted down to −12 eV. A shell may have gaps between its marks, so its centre is a mean and needn't be a level. Weight in a distant band can pull a mark far out, and the centre too.", "The shares of the highest filled and the lowest empty state are means over any states that are degenerate with them. Those within 0.3 eV can differ, since a flatter band nearby can outweigh that state.", "The rest of the states lies in shells that aren't named, such as most elements' outer s, or in no orbital, as between the atoms.", "The remaining notes are on the crystal's structure and ground state.", "In a crystal of molecules, the gap in r²SCAN+rVV10 was typically 35 to 45% narrower than by G₀W₀ in our tests."], "caution": "Some of these results are doubtful; see the notes after them.", "values": {"filled_shells": {"C 2p": {"electrons_per_atom": 2.3, "centre_eV": -6.24, "lower_mark_eV": -10.9, "upper_mark_eV": -2.3}, "H 1s": {"electrons_per_atom": 0.5, "centre_eV": -7.82, "lower_mark_eV": -10.6, "upper_mark_eV": -5.6}, "O 2p": {"electrons_per_atom": 3.7, "centre_eV": -5.84, "lower_mark_eV": -9.4, "upper_mark_eV": -2.4}, "N 2p": {"electrons_per_atom": 3.4, "centre_eV": -4.52, "lower_mark_eV": -9.4, "upper_mark_eV": -1.0}}, "shares_within_0.3_eV_of_the_valence_band_top_percent": {"N 2p": 76, "O 2p": 12, "C 2p": 10, "the rest": 1}, "shares_within_0.3_eV_of_the_conduction_band_bottom_percent": {"N 2p": 60, "C 2p": 21, "O 2p": 17, "the rest": 2}, "shares_of_the_highest_filled_state_percent": {"N 2p": 73, "C 2p": 14, "O 2p": 12, "the rest": 1}, "shares_of_the_lowest_empty_state_percent": {"N 2p": 61, "O 2p": 19, "C 2p": 18, "the rest": 2}}, "structure": {"cell": {"a": 7.029, "b": 10.666, "c": 11.962, "beta": 105.73}, "sites": [["C", "8f", 0.0627, 0.1197, 0.2117], ["C", "8f", 0.139, 0.0226, 0.1519], ["C", "8f", 0.2109, 0.4624, 0.9089], ["H", "8f", -0.0029, 0.3655, 0.9571], ["H", "8f", 0.1315, 0.2796, 0.8793], ["O", "4e", 0, 0.3083, 0.25], ["O", "8f", 0.164, 0.1484, 0.5657], ["N", "8f", 0.0671, 0.0908, 0.6347], ["N", "8f", 0.0994, 0.2367, 0.1909], ["N", "8f", 0.097, 0.3624, 0.9095], ["N", "8f", 0.1994, 0.4313, 0.463]], "relaxed_in": "r²SCAN+rVV10", "starting_structure": "a measured one from the Crystallography Open Database"}, "ground_state": {"method": "r²SCAN+rVV10", "program": "our DFT code", "energy_above_hull_meV_per_atom": 548, "magnetic_order": "none"}, "notes_on_the_results": {"notes": ["What a shell has below the lowest energy that is counted, as in the 2s bands of N, O and F, is left out, so its count can be short. That limit may run through a band here, so the marks and centres of C 2p and H 1s may depend on it.", "The remaining notes are on the crystal's structure and ground state.", "Its volume ends 7% smaller than in the measured structure from which it began. The calculation leaves out thermal and zero-point expansion."]}, "run_times": {"this_property": ["Our DFT code, r²SCAN+rVV10 single point with density of states (42 atoms, 75 k-points, 500-point k-mesh for the density of states): 61 s on 16 vCPUs (AMD EPYC)."]}}